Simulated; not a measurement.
{"formula": "BiP", "space_group": "C2/m", "property": "Bader charges", "method": {"name": "r²SCAN+rVV10, with Bader's analysis of the density", "program": "our DFT code", "known_error": "In our tests on over 100 crystals, our DFT code's and VASP's mean charges of an element differed by 0.01 e in the median, and by about 0.3 e at most, in perchlorates, where our DFT code's match a calculation with all the electrons."}, "notes": ["A Bader charge is not an oxidation state: in a salt it's usually smaller, and in an alloy it also counts how the atoms share the space.", "Our own script averages the atoms' charges, and gives any maximum of the density on a bond between two like atoms of a non-metal or metalloid to those atoms.", "Electrons between the atoms, as in an electride, count as an atom's unless the density has a maximum there.", "The values leave out spin–orbit coupling."], "caution": "The crystal's structure or ground state is in some doubt; see the notes after the results.", "values": {"mean_charges_e": {"Bi": 0.25, "P": -0.25}, "mean_basin_volumes_Å3": {"Bi": 33.2, "P": 24.5}}, "structure": {"cell": {"a": 11.712, "b": 3.246, "c": 6.467, "beta": 109.99}, "sites": [["Bi", "4i", 0.0116, 0, 0.2526], ["P", "4i", 0.232, 0, 0.8769]], "relaxed_in": "r²SCAN+rVV10", "starting_structure": "a calculated one from the Alexandria database"}, "ground_state": {"method": "r²SCAN+rVV10", "program": "our DFT code", "energy_above_hull_meV_per_atom": 80, "magnetic_order": "none"}, "notes_on_the_results": {"notes": ["The remaining notes are on the crystal's structure and ground state.", "Another structure of this formula, one built by analogy with a form of BiSb, in space group R3m, lies 18 meV per atom below the crystal.", "Spin–orbit coupling takes the ground state's density of states at the Fermi level from 0.22 to 0.28 per eV per atom."]}, "run_times": {"this_property": ["Our DFT code, r²SCAN+rVV10 single point with Bader charges (4 atoms, 1,760 k-points): 8 s on 16 vCPUs (AMD EPYC)."]}}